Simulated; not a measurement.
{"formula": "PbZnP2O7", "space_group": "P2_1/c", "property": "refractive index and optical absorption", "method": {"name": "r²SCAN with spin–orbit coupling, by independent particles, with the shift that would give HSE06's gap without the coupling, and without excitons, local fields or phonons", "program": "dft", "known_error": "In our tests it missed 15 measured gaps of compounds of Tl, Pb or Bi by 0.4 eV on average, mostly too low, and eight refractive indices were 4% too high."}, "notes": ["Each transition is smeared by 0.1 eV, which limits how well an onset is placed.", "The remaining notes are on the crystal's structure and ground state.", "The gap in r²SCAN is typically 20 to 30% too narrow, by our tests.", "With spin–orbit coupling a gap in r²SCAN is usually too narrow, so it needn't be nearer the real one than the gap without."], "caution": "The crystal's structure or ground state is in some doubt; see the notes after the results.", "structure": {"cell": {"a": 5.331, "b": 8.298, "c": 13.917, "beta": 112.42}, "sites": [["Pb", "4e", -0.014, 0.1704, 0.2792], ["Zn", "4e", 0.2762, 0.1503, 0.6061], ["P", "4e", 0.3403, 0.6988, 0.0189], ["P", "4e", 0.415, 0.5363, 0.6639], ["O", "4e", 0.1114, 0.6864, 0.912], ["O", "4e", 0.1788, 0.562, 0.6976], ["O", "4e", 0.284, 0.5977, 0.1006], ["O", "4e", 0.3263, 0.1196, 0.7629], ["O", "4e", 0.334, 0.6151, 0.551], ["O", "4e", 0.3775, 0.1665, 0.48], ["O", "4e", 0.4764, 0.1397, 0.1528]], "relaxed_in": "r²SCAN", "starting_structure": "a measured one from the Crystallography Open Database"}, "values": {"refractive_index_at_long_wavelengths": 1.8, "electronic_permittivity": 3.24, "refractive_index_at_589_nm": 1.83, "refractive_index_at_589_nm_by_polarisation": {"nearly perpendicular to the ab plane": 1.81, "along b": 1.82, "at 10° from a": 1.84}, "birefringence_at_long_wavelengths": 0.028, "birefringence_at_589_nm": 0.029, "abbe_number": 41, "onset_of_direct_absorption_at_1_per_μm_eV": 5.42, "onset_above_band_gap_eV": 0.07, "onset_of_direct_absorption_at_10_per_μm_eV": 5.71, "direct_absorption_at_589_nm_per_μm": 0, "efficiency_of_an_ideal_solar_cell_0.5_μm_thick_by_direct_absorption_percent": 0.0}, "ground_state": {"method": "r²SCAN", "program": "dft", "energy_above_hull_meV_per_atom": 0, "magnetic_order": "none"}, "notes_on_the_results": {"notes": ["Every transition is moved up by 0.93 eV, which without the coupling would make the least direct gap 5.86 eV, as in HSE06. The coupling narrows r²SCAN's least direct gap by 0.49 eV, to 4.44 eV, which the shift makes 5.37 eV. It narrows r²SCAN's band gap by 0.49 eV, and the same change turns the 5.84 eV in HSE06 into 5.36 eV.", "Some polarisation reaches 1 per μm at 5.37 eV, and at 5.48 eV all of them do, a spread of 0.11 eV. The first polarisation lies along b and the last at 53° from a, 90° apart.", "Up to 12 eV, the mean ε₂, smoothed by 0.1 eV, has peaks of 2.8 at 6.1 eV and 2.8 at 7.5 eV.", "Without the coupling, by the same functional and shift, absorption would reach 1 per μm at 6.07 eV, which is 0.23 eV above its band gap of 5.84 eV; the spread between polarisations would be 0.09 eV; the index at 589 nm would be 1.81; the Abbe number would be 47.2; a film's efficiency would be 0.0%.", "The remaining notes are on the crystal's structure and ground state.", "The ground state's band edges weren't searched for again with spin–orbit coupling, so its gap with that may be too wide."]}, "run_times": {"this_property": ["r²SCAN single point (44 atoms, 24 k-points): 11 s on 16 vCPUs (AMD EPYC).", "HSE06 single point with band energies (44 atoms, 18 k-points, bands at 7 k-points): 30 s on 32 vCPUs (AMD EPYC).", "r²SCAN+SOC single point with band energies (44 atoms, 24 k-points, with a search for the band edges over many further k-points): 39 s on 16 vCPUs (AMD EPYC).", "r²SCAN+SOC single point with independent-particle optics (44 atoms, 36 k-points, 288-point k-mesh for the optics, 562 bands): 14 min on 16 vCPUs (AMD EPYC).", "r²SCAN single point with independent-particle optics, 2 runs (44 atoms, 36 k-points, 281 bands): 56 s (18-point k-mesh for the optics, k·p interpolation between the k-points) and 2.1 min (288-point k-mesh for the optics) on 16 vCPUs (AMD EPYC).", "Together these used 5.0 vCPU-hours."]}}